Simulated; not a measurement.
{"material": "amorphous SiO₂/largely crystalline HfO₂ with an oxide layer of 50% B and 50% P", "family": "dipole layers between amorphous silica and largely crystalline hafnia", "design": {"dopant": "P", "codopant": "B", "share": 50}, "added_cations_1e14_per_cm2": {"B": 3.63, "P": 3.63}, "method": "Learned potentials made this structure. NEP89 quenched the two films, and PET-MAD relaxed them, and then, with every mass set to 25 u, melted the middle of the stack at 5000 K, held it at 3200 K for 4.5 ps, cooled it to 1400 K in 9 ps and then to 100 K, and relaxed it. r²SCAN at 500 eV (PAW, Γ point, dipole correction) then relaxed it for up to 12 steps, towards 0.12 eV/Å. Atoms tagged 0 stayed where the potentials put them, and those tagged 2 moved as one body. The undoped stacks' and crystalline oxides' values were calculated beforehand in the DFT code, with the same PAW files. A threshold shift is the vacuum step of a blank, which is the same stack with a layer of HfO₂, less this stack's. In trials with P alone, no chain of bonds joined the silica to the hafnia in 3 of 16 cells. The shift of such a cell is that of two separate faces with the oxide between them, and not of a bonded gate stack.", "check_against_measurements": "This method missed its check: for six elements, differences between mean shifts were 0.32 V off, where 0.25 was allowed and predicting no change gives 0.44. That supports a large change's direction, and not its size. The other quantities are unchecked. No measured shift was compared for B. No measured shift was compared for P.", "limits": "There is no silicon channel, gate metal or fixed charge, and the layer was put at the interface by hand. The potentials have no explicit long-range electrostatics. PET-MAD's energies favour large dipoles more than r²SCAN's do, so it probably exaggerates differences between layers. The slab's free faces can set its gap. The melt's height is fixed by an assumed volume for each oxide, which the added thickness mostly repeats.", "note": "This is one small glass. Its step scatters from glass to glass by 0.6 to 1.2 V, depending on the layer, so only the mean of many is a prediction. A state's shares are as the DFT code divides it among the atoms, and another division would give other shares.", "zero_of_the_shifts": "The blank only adds HfO₂ to HfO₂, which should shift nothing, yet its vacuum step lies 0.26 ± 0.05 V from that of the stack with no layer, for an unknown cause. So the zero of these shifts is unsure by about that much, and those from the blank were mostly more negative than the measured ones.", "threshold_shift_of_all_cells_V": {"mean": -0.343, "standard_error": 0.113, "cells": 126, "mean_from_the_stack_with_no_layer": -0.078}, "r2SCAN": {"vacuum_step_hafnia_less_silica_eV": -1.347, "slab_gap_eV": 3.82, "highest_filled_state_shares": {"O": 0.95, "Si": 0.0, "Hf": 0.01, "B": 0.01, "P": 0.04}, "lowest_empty_state_shares": {"O": 0.45, "Si": 0.0, "Hf": 0.54, "B": 0.0, "P": 0.0}, "threshold_shift_V": -0.004, "largest_force_left_eV_per_angstrom": 0.286, "dopants": {"B": {"effective_coordination_number": 2.96, "oxygen_bond_angstrom": 1.372, "share_of_its_oxygens_on_Si": 0.17, "share_of_its_oxygens_on_Hf": 0.5}, "P": {"effective_coordination_number": 3.9, "oxygen_bond_angstrom": 1.541, "share_of_its_oxygens_on_Si": 0.0, "share_of_its_oxygens_on_Hf": 0.6}}, "Si_O_Si_bridges": 47, "oxygens_on_one_Si": 2, "O_O_bonds": 0}, "structure_from_the_learned_potentials": {"cell_angstrom": [10.5, 10.5, 29.0], "elements": "O O O O Si O O Si O Si O Si O O O O O Si Si O O Si Si Si O Si O O O Si O O O Si Si O O O Si O Si O O Si O Si O O Si O O O O O Si O O O O O O Si O Si Si O O O Si O O Si O O Hf O O O O O Hf O Hf Hf O O O Hf Hf O Hf Hf O O Hf Hf O O O O O O O O O Hf O O Hf Hf O O O O O O O Hf O O O Hf Hf Hf O Hf Hf O O O Hf O O O Hf O O O Hf O Hf O Hf O O O O B O O O O B O O O P O P O B O B P O O O P", "tags": "111010101100111010101010011111110101000001110000000000011001110011110001112212122212112122222111111122121221212212112121112111222212211221112122111111111111111111111111", "positions_angstrom": [[2.563, 6.015, 11.272], [7.686, 8.191, 9.606], [9.852, 2.211, 11.888], [5.884, 2.443, 5.313], [0.777, 1.661, 11.328], [0.564, 1.267, 5.228], [7.146, 1.851, 11.793], [8.22, 1.629, 8.113], [8.8, 6.032, 9.217], [3.717, 5.392, 10.301], [4.979, 0.571, 7.078], [3.121, 4.092, 7.496], [6.394, 9.895, 11.306], [0.535, 9.374, 9.473], [0.576, 7.882, 11.652], [8.508, 2.124, 5.073], [9.089, 9.684, 11.207], [9.2, 8.319, 5.69], [1.515, 8.298, 8.784], [8.0, 7.351, 5.084], [5.692, 1.072, 9.56], [5.835, 0.018, 8.331], [7.662, 8.922, 11.074], [1.862, 1.843, 8.59], [3.276, 1.653, 5.444], [4.384, 7.817, 8.868], [8.552, 1.659, 9.652], [3.169, 4.956, 8.851], [0.037, 5.29, 11.077], [1.077, 6.506, 10.884], [8.263, 3.92, 10.603], [1.059, 6.841, 9.305], [7.012, 6.582, 7.361], [8.963, 5.34, 10.672], [3.934, 6.487, 5.983], [3.02, 8.561, 9.332], [9.583, 1.3, 7.31], [5.411, 6.386, 5.288], [4.66, 1.943, 6.263], [0.157, 7.94, 5.041], [6.974, 6.236, 5.76], [0.938, 0.092, 11.762], [3.191, 1.966, 9.536], [8.47, 2.407, 11.061], [1.915, 0.639, 7.499], [9.534, 1.0, 5.706], [1.792, 3.168, 7.628], [2.84, 7.321, 5.124], [8.152, 7.243, 8.321], [7.395, 0.229, 7.925], [2.162, 9.77, 5.238], [4.149, 7.168, 7.424], [7.429, 4.682, 5.442], [3.195, 5.057, 6.208], [1.643, 8.293, 5.621], [4.558, 1.482, 11.788], [4.755, 6.634, 9.956], [9.048, 9.944, 5.439], [7.467, 2.858, 7.355], [8.279, 5.93, 12.009], [4.199, 4.003, 11.008], [5.952, 0.946, 11.156], [4.41, 3.12, 7.352], [1.981, 0.748, 5.853], [3.525, 2.5, 11.047], [0.69, 1.763, 9.695], [5.455, 9.004, 8.68], [2.086, 2.484, 11.825], [7.337, 3.072, 5.747], [9.196, 7.953, 7.293], [1.437, 8.235, 7.218], [0.163, 9.362, 11.054], [5.292, 3.248, 19.143], [6.005, 0.275, 15.089], [2.2, 0.52, 23.531], [0.448, 6.919, 23.955], [6.948, 0.659, 19.907], [2.204, 9.767, 21.947], [3.994, 5.482, 20.166], [5.701, 9.774, 21.943], [9.199, 0.522, 23.529], [5.7, 7.248, 22.144], [7.312, 2.143, 18.687], [5.7, 0.524, 23.528], [5.838, 6.346, 18.318], [6.236, 9.076, 17.824], [5.7, 1.998, 22.138], [4.944, 10.021, 16.597], [7.451, 8.361, 22.427], [7.451, 4.479, 23.9], [5.7, 5.774, 23.532], [0.452, 3.107, 22.429], [3.952, 4.478, 23.904], [0.212, 3.094, 20.338], [9.586, 4.805, 19.887], [1.593, 5.113, 16.686], [7.967, 5.922, 19.591], [9.439, 8.803, 18.346], [9.325, 1.562, 18.294], [3.699, 8.446, 20.27], [0.45, 4.477, 23.9], [9.201, 7.242, 22.134], [0.828, 10.105, 18.517], [7.453, 6.921, 23.954], [7.618, 3.464, 20.198], [7.451, 3.111, 22.426], [2.2, 7.24, 22.141], [0.004, 4.341, 18.008], [3.949, 8.359, 22.431], [5.908, 5.034, 19.784], [7.451, 9.729, 23.902], [0.449, 9.726, 23.898], [0.808, 1.49, 16.612], [2.2, 1.99, 22.14], [1.951, 3.166, 15.17], [7.18, 8.318, 20.209], [3.948, 6.92, 23.959], [7.453, 7.408, 18.339], [9.202, 1.993, 22.14], [7.568, 3.622, 17.25], [0.8, 8.499, 20.112], [2.38, 6.522, 19.982], [3.95, 3.11, 22.429], [3.962, 2.158, 18.178], [10.386, 5.628, 15.541], [9.772, 10.487, 16.989], [2.2, 5.77, 23.533], [5.7, 4.526, 21.945], [3.95, 1.67, 23.955], [3.952, 9.728, 23.904], [0.707, 2.525, 18.54], [7.449, 1.671, 23.953], [9.198, 9.77, 21.944], [0.264, 9.608, 15.493], [5.801, 9.664, 19.802], [9.201, 4.52, 21.943], [0.45, 1.668, 23.958], [1.941, 6.38, 18.096], [2.418, 10.046, 19.812], [5.757, 1.38, 17.461], [9.2, 5.773, 23.526], [0.532, 5.928, 20.402], [0.451, 8.356, 22.426], [2.203, 4.519, 21.948], [8.372, 6.684, 16.619], [8.669, 6.884, 14.175], [7.245, 2.369, 15.073], [0.09, 9.026, 19.043], [1.832, 0.625, 14.513], [2.373, 1.577, 19.432], [3.326, 1.302, 16.332], [5.6, 4.212, 15.74], [1.412, 9.798, 14.846], [2.263, 8.762, 14.522], [4.128, 0.034, 18.776], [2.469, 3.534, 17.745], [6.974, 3.716, 15.837], [7.59, 8.078, 12.461], [8.911, 5.955, 15.405], [2.76, 6.575, 15.645], [8.178, 6.946, 12.875], [8.072, 4.669, 15.066], [7.086, 1.008, 15.4], [3.187, 8.038, 15.614], [3.049, 8.904, 16.903], [8.161, 0.412, 16.023], [4.645, 8.354, 15.255], [2.002, 1.738, 15.601]]}, "structure_after_r2SCAN": {"cell_angstrom": [10.5, 10.5, 29.0], "elements": "O O O O Si O O Si O Si O Si O O O O O Si Si O O Si Si Si O Si O O O Si O O O Si Si O O O Si O Si O O Si O Si O O Si O O O O O Si O O O O O O Si O Si Si O O O Si O O Si O O Hf O O O O O Hf O Hf Hf O O O Hf Hf O Hf Hf O O Hf Hf O O O O O O O O O Hf O O Hf Hf O O O O O O O Hf O O O Hf Hf Hf O Hf Hf O O O Hf O O O Hf O O O Hf O Hf O Hf O O O O B O O O O B O O O P O P O B O B P O O O P", "tags": "111010101100111010101010011111110101000001110000000000011001110011110001112212122212112122222111111122121221212212112121112111222212211221112122111111111111111111111111", "positions_angstrom": [[2.599, 5.984, 11.267], [7.634, 8.272, 9.484], [9.826, 2.209, 11.87], [5.884, 2.443, 5.313], [0.735, 1.611, 11.313], [0.564, 1.267, 5.228], [7.114, 1.881, 11.79], [8.22, 1.629, 8.113], [8.776, 6.087, 9.306], [3.747, 5.37, 10.297], [4.979, 0.571, 7.078], [3.121, 4.092, 7.496], [6.393, 9.949, 11.259], [0.434, 9.289, 9.484], [0.63, 7.795, 11.631], [8.508, 2.124, 5.073], [9.018, 9.402, 11.36], [9.2, 8.319, 5.69], [1.475, 8.266, 8.787], [8.0, 7.351, 5.084], [5.696, 1.114, 9.531], [5.835, 0.018, 8.331], [7.533, 8.85, 11.001], [1.862, 1.843, 8.59], [3.276, 1.653, 5.444], [4.348, 7.817, 8.875], [8.531, 1.777, 9.648], [3.181, 4.944, 8.852], [0.113, 5.174, 10.982], [1.116, 6.432, 10.852], [8.19, 4.02, 10.774], [1.078, 6.78, 9.271], [7.012, 6.582, 7.361], [9.02, 5.375, 10.746], [3.934, 6.487, 5.983], [2.975, 8.543, 9.348], [9.583, 1.3, 7.31], [5.411, 6.386, 5.288], [4.66, 1.943, 6.263], [0.157, 7.94, 5.041], [6.974, 6.236, 5.76], [0.821, 0.036, 11.746], [3.181, 1.965, 9.535], [8.434, 2.472, 11.084], [1.915, 0.639, 7.499], [9.534, 1.0, 5.706], [1.792, 3.168, 7.628], [2.84, 7.321, 5.124], [8.152, 7.243, 8.321], [7.395, 0.229, 7.925], [2.162, 9.77, 5.238], [4.149, 7.168, 7.424], [7.429, 4.682, 5.442], [3.195, 5.057, 6.208], [1.643, 8.293, 5.621], [4.532, 1.46, 11.774], [4.762, 6.628, 9.942], [9.048, 9.944, 5.439], [7.467, 2.858, 7.355], [8.625, 6.057, 12.166], [4.197, 3.971, 11.007], [5.934, 0.982, 11.128], [4.41, 3.12, 7.352], [1.981, 0.748, 5.853], [3.497, 2.482, 11.053], [0.681, 1.724, 9.682], [5.391, 9.031, 8.698], [2.054, 2.419, 11.823], [7.337, 3.072, 5.747], [9.196, 7.953, 7.293], [1.437, 8.235, 7.218], [0.104, 9.246, 11.078], [4.513, 3.531, 19.13], [5.234, 0.496, 15.079], [1.466, 0.837, 23.508], [-0.287, 7.236, 23.933], [6.083, 0.956, 19.849], [1.469, 10.084, 21.924], [3.268, 5.807, 20.181], [4.967, 10.091, 21.921], [8.465, 0.839, 23.506], [4.966, 7.564, 22.122], [6.535, 2.421, 18.655], [4.966, 0.841, 23.505], [5.081, 6.633, 18.3], [5.468, 9.332, 17.79], [4.966, 2.314, 22.115], [4.153, 10.272, 16.58], [6.717, 8.678, 22.404], [6.717, 4.796, 23.878], [4.966, 6.091, 23.51], [-0.282, 3.424, 22.406], [3.217, 4.795, 23.881], [-0.525, 3.393, 20.332], [8.83, 5.085, 19.854], [0.864, 5.353, 16.684], [7.209, 6.215, 19.588], [8.702, 9.09, 18.318], [8.547, 1.867, 18.319], [2.989, 8.778, 20.26], [-0.284, 4.794, 23.878], [8.467, 7.559, 22.112], [0.022, 10.495, 18.546], [6.719, 7.238, 23.932], [6.867, 3.751, 20.16], [6.717, 3.428, 22.404], [1.466, 7.557, 22.118], [-0.74, 4.588, 17.997], [3.215, 8.676, 22.408], [5.155, 5.314, 19.764], [6.716, 10.046, 23.88], [-0.285, 10.043, 23.875], [0.01, 1.796, 16.598], [1.466, 2.307, 22.117], [1.168, 3.465, 15.16], [6.451, 8.62, 20.174], [3.214, 7.237, 23.936], [6.696, 7.677, 18.312], [8.467, 2.31, 22.117], [6.74, 3.882, 17.199], [0.09, 8.791, 20.044], [1.619, 6.794, 19.99], [3.216, 3.427, 22.406], [3.211, 2.418, 18.157], [9.67, 5.856, 15.564], [8.971, 10.815, 16.982], [1.466, 6.087, 23.51], [4.966, 4.842, 21.923], [3.216, 1.987, 23.932], [3.218, 10.045, 23.882], [-0.043, 2.78, 18.556], [6.715, 1.988, 23.93], [8.464, 10.087, 21.922], [-0.566, 9.936, 15.476], [5.015, 9.897, 19.773], [8.467, 4.836, 21.92], [-0.284, 1.985, 23.936], [1.236, 6.592, 18.107], [1.67, 10.344, 19.78], [4.974, 1.678, 17.386], [8.466, 6.09, 23.504], [-0.236, 6.223, 20.374], [-0.283, 8.673, 22.404], [1.468, 4.836, 21.925], [7.628, 6.879, 16.627], [7.956, 7.11, 14.205], [6.347, 2.654, 15.01], [-0.658, 9.351, 19.012], [0.994, 0.949, 14.483], [1.643, 1.849, 19.459], [2.521, 1.575, 16.3], [4.883, 4.644, 15.62], [0.586, 10.122, 14.835], [1.439, 9.085, 14.526], [3.366, 0.3, 18.698], [1.716, 3.771, 17.738], [6.192, 4.016, 15.771], [7.085, 7.798, 12.142], [8.2, 6.168, 15.419], [1.925, 6.875, 15.614], [7.886, 6.96, 12.823], [7.4, 4.868, 15.045], [6.256, 1.304, 15.408], [2.353, 8.333, 15.604], [2.22, 9.173, 16.908], [7.349, 0.788, 16.074], [3.807, 8.636, 15.233], [1.203, 2.035, 15.589]]}, "run_times": ["melt and quench of 2 cells with the learned potential PET-MAD, 64 runs (168 atoms): 2,124 to 6,098 s each on 4 vCPUs (AMD EPYC, Intel Xeon).", "r²SCAN relaxation, 128 runs (168 atoms): 118 to 1,279 s each on 16 vCPUs (AMD EPYC, Intel Xeon).", "HSE06 single point, 4 runs (168 atoms): 417 to 1,063 s each on 16 vCPUs (AMD EPYC, Intel Xeon)."]}